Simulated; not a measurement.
{"formula": "BiNi9TeS8", "space_group": "P4/mmm", "property": "vacancy", "of": {"defect": "Ni vacancy", "charge": 0}, "method": {"name": "r²SCAN supercell, relaxed in a fixed cell", "program": "dft", "known_error": "In 25 pure metals the vacancy's energy was 0.3 eV from the measured one on average and up to 1.1 eV off; no alloy or metallic compound was checked, and of magnetic compounds only two oxides, whose O vacancies were 0.3 and 0.9 eV too high."}, "notes": ["An element's sites are numbered in the order in which the structure lists them.", "The values leave out spin–orbit coupling."], "caution": "The crystal's structure or ground state is in some doubt; see the notes after the results.", "values": {"formation_energy_with_its_atom_put_in_its_element_eV": null, "element_as": null, "change_of_net_moment_muB": null}, "structure": {"cell": {"a": 7.277, "c": 5.411}, "sites": [["Bi", "1a", 0, 0, 0], ["Ni", "1b", 0, 0, 0.5], ["Ni", "8t", 0.1779, 0.5, 0.2506], ["Te", "1d", 0.5, 0.5, 0.5], ["S", "4j", 0.2711, 0.2711, 0], ["S", "4m", 0.3136, 0, 0.5]], "relaxed_in": "r²SCAN", "starting_structure": "a calculated one from the Materials Project"}, "ground_state": {"method": "r²SCAN", "program": "dft", "energy_above_hull_meV_per_atom": 42, "magnetic_order": "antiferromagnetic", "kind_of_order_is_decided_in_this_method": false}, "notes_on_the_results": {"notes": ["Its energy isn't settled. It changes the moments of atoms over 5.1 Å away by up to 0.4 μB, so the supercell has left the crystal's magnetic state. In a supercell of 76 atoms that repeats every 10.8 Å, the calculation gave 0.53 eV for the vacancy on Ni2, against ferromagnetic fcc Ni (space group Fm-3m). The cell's net moment changed by 1.95 μB. A lone vacancy's energy in this crystal may be very different, so nothing here counts as a value. A learned potential (PET-OMat) gave DFT its first guess.", "The remaining notes are on the crystal's structure and ground state.", "The magnetic order is undecided, since the lowest states are too close to rank with confidence. DFT often gives a metal weak moments that the real one lacks, so this one's may not be real."]}, "run_times": {"this_property": ["The learned potential PET-OMat, relaxations of a supercell with a vacancy (75 atoms, 2 defect positions): 66 s on 16 vCPUs (AMD EPYC).", "r²SCAN relaxation in a fixed cell, 3 runs (3×3×3 k-mesh, spin-polarised): from 3.0 min (75 atoms, 4 steps) to 8.4 min (75 atoms, 5 steps) on 16 vCPUs, summing to 16 min.", "r²SCAN single point, 4 runs (spin-polarised): from 50 s (75 atoms, 3×3×3 k-mesh) to 7.1 min (75 atoms, 160 k-points) on 16 vCPUs, summing to 11 min.", "r²SCAN single point (19 atoms, 108 k-points, spin-polarised): 82 s on 4 vCPUs (Intel Xeon).", "Together these used 7.6 vCPU-hours.", "Its runs, timed or not, include those on the perfect crystal, but not any shared ones behind its element's energy."]}}